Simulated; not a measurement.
{"formula": "Ru(NH3)2(NO)Cl3", "space_group": "P2_1/c", "property": "orbital make-up of the electronic states", "method": {"name": "r²SCAN+rVV10, with Löwdin's projections of the states", "program": "our DFT code", "known_error": "In our tests on 61 crystals, our DFT code and VASP agreed within 0.05 eV on a centre and 1 point on a share nine times in ten, but another choice of orbitals often changes a share by 10 to 60% of itself, and typically moves a centre by 0.1 eV, or by 0.3 for an early metal's d and 0.7 for a metal's p."}, "notes": ["Our DFT code projects the states on free atoms' orbitals, made orthogonal by Löwdin's method, and our own script averages over energy, so counts and shares are approximate.", "A shell's centre is the mean energy of the middle 80% of its filled states, over all its element's atoms, and its marks are the means around their 10% and 90% points. Its count includes its share of the bonds, so a formally empty shell has one too.", "What a shell has below the lowest energy that is counted, as in the 2s bands of N, O and F, is left out, so its count can be short.", "Energies are from the valence-band top, and states are counted down to −12 eV. A shell may have gaps between its marks, so its centre is a mean and needn't be a level. Weight in a distant band can pull a mark far out, and the centre too.", "The shares of the highest filled and the lowest empty state are means over any states that are degenerate with them. Those within 0.3 eV can differ, since a flatter band nearby can outweigh that state.", "The rest of the states lies in shells that aren't named, such as most elements' outer s, or in no orbital, as between the atoms. Most metals' empty p shells aren't projected on, so their neighbours' counts and shares take in part of that weight.", "The remaining notes are on the crystal's structure and ground state.", "In a crystal of molecules, the gap in r²SCAN+rVV10 was typically 35 to 45% narrower than by G₀W₀ in our tests."], "structure": {"cell": {"a": 6.633, "b": 11.157, "c": 11.005, "beta": 119.87}, "sites": [["Ru", "4e", 0.1896, 0.2417, 0.3435], ["O", "4e", 0.4653, 0.5774, 0.5938], ["N", "4e", 0.0369, 0.6937, 0.8587], ["N", "4e", 0.332, 0.1129, 0.2676], ["N", "4e", 0.3997, 0.1517, 0.8778], ["H", "4e", 0.003, 0.1074, 0.6301], ["H", "4e", 0.0349, 0.7449, 0.9354], ["H", "4e", 0.2013, 0.6931, 0.8723], ["H", "4e", 0.2064, 0.0545, 0.201], ["H", "4e", 0.4568, 0.0631, 0.3474], ["H", "4e", 0.4031, 0.1519, 0.2137], ["Cl", "4e", -0.001, 0.1243, 0.9214], ["Cl", "4e", 0.1072, 0.6013, 0.2029], ["Cl", "4e", 0.4136, 0.1548, 0.574]], "relaxed_in": "r²SCAN+rVV10", "starting_structure": "a calculated one from the Materials Project"}, "values": {"filled_shells": {"Ru 4d": {"electrons_per_atom": 6.3, "centre_eV": -2.51, "lower_mark_eV": -6.3, "upper_mark_eV": -0.1}, "O 2p": {"electrons_per_atom": 3.9, "centre_eV": -7.0, "lower_mark_eV": -8.9, "upper_mark_eV": -1.7}, "N 2p": {"electrons_per_atom": 3.7, "centre_eV": -6.61, "lower_mark_eV": -8.3, "upper_mark_eV": -3.0}, "H 1s": {"electrons_per_atom": 0.4, "centre_eV": -7.18, "lower_mark_eV": -7.8, "upper_mark_eV": -4.5}, "Cl 3p": {"electrons_per_atom": 5.5, "centre_eV": -2.04, "lower_mark_eV": -3.5, "upper_mark_eV": -0.9}}, "shares_within_0.3_eV_of_the_valence_band_top_percent": {"Ru 4d": 64, "Cl 3p": 31, "H 1s": 2, "N 2p": 2, "the rest": 1}, "shares_within_0.3_eV_of_the_conduction_band_bottom_percent": {"N 2p": 42, "Ru 4d": 27, "O 2p": 23, "Cl 3p": 4, "H 1s": 1, "the rest": 2}, "shares_of_the_highest_filled_state_percent": {"Ru 4d": 64, "Cl 3p": 31, "N 2p": 2, "H 1s": 2, "the rest": 1}, "shares_of_the_lowest_empty_state_percent": {"N 2p": 42, "Ru 4d": 28, "O 2p": 23, "Cl 3p": 4, "H 1s": 1, "the rest": 3}}, "ground_state": {"method": "r²SCAN+rVV10", "program": "our DFT code", "energy_above_hull_meV_per_atom": 63, "magnetic_order": "none"}, "run_times": {"this_property": ["Our DFT code, r²SCAN+rVV10 single point with density of states (56 atoms, 36 k-points, 270-point k-mesh for the density of states): 3.0 min on 16 vCPUs (Intel Xeon)."]}}